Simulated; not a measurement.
{"formula": "AgSnGe2Se4", "space_group": "Fmm2", "property": "electric field gradients and quadrupole couplings", "method": {"name": "r²SCAN", "program": "dft", "known_error": "In our tests on 74 crystals, 83 quadrupole couplings of various elements lay typically 10% from the measured ones, and within 25% four times in five, though small ones can be far off."}, "notes": ["The gradients are for atoms at rest. Vzz is the tensor's principal value of largest size. A coupling is the size of eQVzz/h, for the isotope's tabulated quadrupole moment Q (Stone, IAEA, INDC(NDS)-0833, 2021). A site's number counts its element's sites in the structure's order.", "Spin–orbit coupling is left out, which can move the gradients at and beside Sn. In our tests it moved some heavy elements' by next to nothing, and Bi's in Bi₂Se₃ by over half."], "caution": "Some of these results are doubtful; see the notes after them.", "structure": {"cell": {"a": 7.91, "b": 11.386, "c": 8.221}, "sites": [["Ag", "4a", 0, 0, 0], ["Sn", "4a", 0, 0, 0.4972], ["Ge", "8b", 0.25, 0.25, 0.2574], ["Se", "8c", 0, 0.2499, 0.9655], ["Se", "8d", 0.2485, 0, 0.7389]], "relaxed_in": "r²SCAN", "starting_structure": "a calculated one from the Alexandria database"}, "values": {"sites": {"Ag": {"Vzz_1e21_V_per_m2": 2.53, "asymmetry": 0.32}, "Sn": {"Vzz_1e21_V_per_m2": 0.89, "asymmetry": 0.34}, "Ge": {"Vzz_1e21_V_per_m2": 2.42, "asymmetry": 0.82, "Vzz_axis": "towards a neighbouring Se", "isotope": "73Ge", "quadrupole_coupling_size_MHz": 11.5, "highest_NQR_line_MHz": 1.8}, "Se1": {"Vzz_1e21_V_per_m2": -5.07, "asymmetry": 0.95}, "Se2": {"Vzz_1e21_V_per_m2": -12.9, "asymmetry": 0.69}}}, "ground_state": {"method": "r²SCAN", "program": "dft", "energy_above_hull_meV_per_atom": 73, "magnetic_order": "none"}, "notes_on_the_results": {"notes": ["By Löwdin's projections, Ge's p orbital along the axis of Vzz holds 0.65 electrons, and the two across it 0.66 each on average. These counts move charge from anions to cations, so they compare only between sites with like neighbours, and to about 0.03 electron. In our tests an imbalance of under 0.2 electron followed the gradient poorly.", "At Ag, Sn, Se1 and Se2, a coarser mesh of k-points may change the gradient by up to a quarter, or by 0.04 × 10²¹ V/m² where it is small.", "Where the asymmetry is near 1, Vzz's sign and axis say little."]}, "run_times": {"this_property": ["r²SCAN single point with electric field gradients, 2 runs (8 atoms): 20 s (1,024 k-points) and 35 s (2,304 k-points) on 16 vCPUs (AMD EPYC).", "r²SCAN single point (8 atoms, 576 k-points): 67 s on 4 vCPUs (AMD EPYC).", "Together these used 19 vCPU-minutes."]}}